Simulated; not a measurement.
{"formula": "Na2AgAs", "space_group": "Cmcm", "property": "infrared spectrum", "method": {"name": "r²SCAN, from the harmonic vibrations at Γ and the Born charges", "program": "dft", "known_error": "In our tests of r²SCAN on 200 measured infrared and Raman lines of 41 crystals, half of the frequencies were within 1.6% and nine in ten within 7%, soft ones worst, but no intensity was compared with a measurement."}, "notes": ["By symmetry, the optical modes are 3Ag + 3B1g + B2g + 2B3g, seen in Raman spectra alone; 3B1u + 4B2u + 3B3u, seen in infrared spectra alone; and 2Au, seen in neither.", "Only a few kinds of bond are examined in naming a mode's motion, so it may also stretch others.", "The lines are at their harmonic, transverse frequencies. Stability away from Γ wasn't calculated. Intensities are areas, averaged over directions and for a mole of the formula as it's written. A relative one has the largest as 100, and is null where symmetry forbids the line. Brackets give the direction of the field that is absorbed. Only the main shares of the kinetic energy are given.", "The remaining notes are on the crystal's structure and ground state.", "A measured crystal that otherwise matches it is reported with a distortion to a lower symmetry, which the calculated one lacks."], "caution": "Some of these results are doubtful; see the notes after them.", "structure": {"cell": {"a": 8.776, "b": 7.395, "c": 5.595}, "sites": [["Na", "8g", 0.1765, 0.355, 0.25], ["Ag", "4a", 0, 0, 0], ["As", "4c", 0, 0.7135, 0.25]], "relaxed_in": "r²SCAN", "starting_structure": "a measured one from the Crystallography Open Database"}, "values": {"infrared_active_lines": 10, "strongest_line_cm-1": 179, "its_intensity_km_per_mol": 135, "total_intensity_km_per_mol": 665, "highest_polar_longitudinal_frequency_cm-1": 255, "lines": [{"frequency_cm-1": 63, "symmetry": "Au", "relative_intensity": null, "raman_active": false, "kinetic_energy": "Ag 100%"}, {"frequency_cm-1": 66, "symmetry": "B1u (∥ c)", "relative_intensity": 0, "raman_active": false, "kinetic_energy": "Ag 79%, As 18%"}, {"frequency_cm-1": 83, "symmetry": "B3u (∥ a)", "relative_intensity": 0, "raman_active": false, "kinetic_energy": "Ag 48%, As 36%, Na 17%"}, {"frequency_cm-1": 88, "symmetry": "B1u (∥ c)", "relative_intensity": 84, "raman_active": false, "kinetic_energy": "Na 76%"}, {"frequency_cm-1": 89, "symmetry": "B1g", "relative_intensity": null, "raman_active": true, "kinetic_energy": "As 76%, Na 24%"}, {"frequency_cm-1": 111, "symmetry": "Au", "relative_intensity": null, "raman_active": false, "kinetic_energy": "Na 100%"}, {"frequency_cm-1": 115, "symmetry": "B1g", "relative_intensity": null, "raman_active": true, "kinetic_energy": "Na 94%"}, {"frequency_cm-1": 117, "symmetry": "B2u (∥ b)", "relative_intensity": 71, "raman_active": false, "kinetic_energy": "Na 74%, Ag 24%"}, {"frequency_cm-1": 122, "symmetry": "B2g", "relative_intensity": null, "raman_active": true, "kinetic_energy": "Na 100%"}, {"frequency_cm-1": 130, "symmetry": "Ag", "relative_intensity": null, "raman_active": true, "kinetic_energy": "Na 97%"}, {"frequency_cm-1": 132, "symmetry": "B3g", "relative_intensity": null, "raman_active": true, "kinetic_energy": "As 98%"}, {"frequency_cm-1": 139, "symmetry": "B3u (∥ a)", "relative_intensity": 34, "raman_active": false, "kinetic_energy": "Na 93%"}, {"frequency_cm-1": 140, "symmetry": "B2u (∥ b)", "relative_intensity": 48, "raman_active": false, "kinetic_energy": "Ag 60%, As 27%"}, {"frequency_cm-1": 162, "symmetry": "B3g", "relative_intensity": null, "raman_active": true, "kinetic_energy": "Na 98%"}, {"frequency_cm-1": 163, "symmetry": "B1g", "relative_intensity": null, "raman_active": true, "kinetic_energy": "Na 82%, As 18%"}, {"frequency_cm-1": 168, "symmetry": "B3u (∥ a)", "relative_intensity": 92, "raman_active": false, "kinetic_energy": "Na 70%, As 30%"}, {"frequency_cm-1": 177, "symmetry": "Ag", "relative_intensity": null, "raman_active": true, "kinetic_energy": "As 56%, Na 44%"}, {"frequency_cm-1": 179, "symmetry": "B1u (∥ c)", "relative_intensity": 100, "raman_active": false, "kinetic_energy": "Ag 60%, As 39%", "motion": "stretches Ag–As"}, {"frequency_cm-1": 182, "symmetry": "B2u (∥ b)", "relative_intensity": 2, "raman_active": false, "kinetic_energy": "Na 84%, Ag 16%"}, {"frequency_cm-1": 210, "symmetry": "Ag", "relative_intensity": null, "raman_active": true, "kinetic_energy": "Na 59%, As 41%"}, {"frequency_cm-1": 243, "symmetry": "B2u (∥ b)", "relative_intensity": 61, "raman_active": false, "kinetic_energy": "Ag 53%, As 38%", "motion": "stretches Ag–As"}]}, "ground_state": {"method": "r²SCAN", "program": "dft", "energy_above_hull_meV_per_atom": 0, "magnetic_order": "none"}, "notes_on_the_results": {"notes": ["The second strongest line, at 168 cm⁻¹, is 92% as strong as the strongest, so a small error could make them change places.", "The Born charges, as means over directions and each element's atoms, are 1.15 for Na, 0.38 for Ag and −2.68 for As. A line's dipole needn't follow from the mean Born charges, since their principal values run from −0.46 to 1.76 for Ag and from −3.08 to −1.93 for As.", "The remaining notes are on the crystal's structure and ground state.", "The crystal's relaxation began in space group C222_1 with 8 atoms in the primitive cell, and ended within 0.03 Å of the higher symmetry of space group Cmcm.", "At its size, the gap in r²SCAN is typically 20 to 40% too narrow, by our tests, and can be under half the real one."]}, "run_times": {"this_property": ["r²SCAN DFPT Γ-point phonons, permittivity and Born charges with their ground state (8 atoms, 144 k-points, 480-point k-mesh for the density and further k-points of its own for the field's response): 60 s on 16 vCPUs (Intel Xeon)."]}}